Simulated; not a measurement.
{"property": "adsorption energy", "adsorbate": "Zr(NMe2)4", "adsorbate_name": "tetrakis(dimethylamido)zirconium", "adsorbate_formula": "C8H24N4Zr", "surface": "bare Ru(0001)", "series": ["Adsorption of compounds of Zr on bare Ru(0001), changing the ligands", "Adsorption of the compounds M(NMe2)4 on bare Ru(0001), changing the central atom M", "Adsorption of Zr(NMe2)4 on the close-packed faces of bare metals, changing the metal", "Adsorption of Zr(NMe2)4 on the metals, nitrides and oxides that meet in selective deposition, changing the surface", "Adsorption of Zr(NMe2)4 on Ru(0001), changing how the surface is ended"], "definition": "The energy of the slab with one adsorbate, less those of the relaxed clean slab and the free adsorbate, so that a negative one means binding. It has no zero-point, thermal or spin–orbit term.", "method": "Plane-wave PAW DFT, with a dipole correction and Gaussian smearing of 0.2 eV, extrapolated to none. r²SCAN+rVV10 relaxed the slabs at a cutoff of 570 eV with a shifted 2×2 mesh, and their energies are single points with a shifted 3×3 mesh. rev-vdW-DF2 and vdW-DF2 each relaxed the lowest structure and its references again, with no search of its own (so a looser form may be lower in it) and with the slab scaled to its own lattice, at 510 eV (570 for vdW-DF2). The free adsorbate is in a box, at Γ with 0.01 eV of smearing, relaxed from a conformer that the learned potential OrbMol chose. The DFT code's cutoffs are the middle of a smooth edge, and its single points have its search for lower electronic states. The slab's runs have no spin.", "slab": "The slab was cut from the bulk crystal, with 4 atomic layers. The lowest 2 are held at the bulk's places. Its cell has 64 Ru, and one adsorbate on one side, which is 0.99 per nm².", "search": "The learned potential PET-MAD with D3 and another learned potential proposed poses from 240 starts and 48 further moves. DFT took a few steps in 10 trials, and went on to relax 2. The search was for the whole molecule, and didn't look for its reactions, whose products may lie much lower. Starts were put in contact, so a barrier may lie between the gas and a structure here.", "known_errors": "Against 16 measured energies of NH₃ and small organic molecules on Cu, Ag, Au and Pt, r²SCAN+rVV10 failed our check. It missed them by 0.22 eV on average (31% of their mean), always binding too strongly, and changes between like cases by 0.22 eV (42%). The other methods' errors in the energies were 11% in rev-vdW-DF2, 34% in vdW-DF2 and 55% in RPBE (4 cases). None of those adsorbates had Zr. Against the RPA on its own structures, on Cu, Ru, Mo and TiN, r²SCAN+rVV10 bound molecules more strongly by 0.42 eV on average (44%, in 38 cases), and atoms and radicals by 0.45 eV (12%, in 17). rev-vdW-DF2 did so by 21% and 13%. In 70 random cases, two searches that were at least as thorough as this one differed by over 0.05 eV in five (by up to 1.2 eV, or about 50%), and in a sixth only one of them found a minimum with the molecule whole. So a lower structure is missed in a few per cent or more. In 25 cases, 1.3 to 2 times the area moved the energy by 0.02 eV on average (1%), and 0.19 at most. On ten metallic faces two more held layers moved CO's and O's energies by 0.06 eV on average (2%), and by 0.13 at most.", "adsorption_energy_eV": {"r²SCAN+rVV10": -4.1, "rev-vdW-DF2": -3.46, "vdW-DF2": -1.94}, "agreement": "The 3 functionals agree on the sign. They span 2.16 eV, or 53% of r²SCAN+rVV10's value.", "log10_of_the_desorption_rate_per_s": {"about": "Only an estimate, which takes the binding energy for the barrier. Its prefactor of 1e16 per second is assumed, and could be off by two or three powers of ten. Each 0.1 eV of error in the energy is about another, and r²SCAN+rVV10 mostly binds too strongly, so the true rate is probably higher, and may lie outside the range. A reaction may come first.", "150 °C": {"r²SCAN+rVV10": -33, "range_over_the_functionals": [-33, -7]}, "300 °C": {"r²SCAN+rVV10": -20, "range_over_the_functionals": [-20, -1]}}, "in_r²SCAN+rVV10": {"geometry": {"about": "A bond here is a distance within 0.4 Å of the sum of two covalent radii, or 0.3 Å with H.", "binding": "Its Zr is bonded to 1 Ru of the surface; 3 of its N are each bonded to 1 Ru of the surface.", "bonds_to_the_surface": {"adsorbate Zr (which had bonds to 4 N) to surface Ru": {"ang": [2.86], "bond_index_ICOBI": [0.36]}, "adsorbate N (which had bonds to 2 C and 1 Zr) to surface Ru": {"ang": [2.22, 2.22, 2.23], "bond_index_ICOBI": [0.36, 0.36, 0.35]}}, "height_of_its_lowest_N_over_the_outermost_Ru_ang": 2.3, "its_most_changed_bonds_free_and_adsorbed_ang": {"Zr–N": [[2.058, 2.167], [2.058, 2.162], [2.059, 2.163], [2.058, 2.112]], "C–N": [[1.443, 1.463], [1.448, 1.463], [1.443, 1.458], [1.443, 1.458]], "C–H": [[1.1, 1.12], [1.101, 1.119], [1.101, 1.118], [1.101, 1.118]]}, "largest_move_in_the_slab_but_for_H_ang": {"Ru": 0.19}, "shortest_distance_to_its_periodic_images_ang": 2.79}, "parts_of_the_energy_eV": {"straining_the_slab": 0.54, "straining_the_adsorbate": 1.14, "between_its_periodic_images_without_the_slab": -0.06, "joining_the_two_in_those_shapes": -5.72}, "rVV10's_term_within_the_whole_eV": -1.53, "bader_charges_e": {"net_on_the_adsorbate's_atoms": -0.02, "at_its_closest_bonds_before_and_after": {"adsorbate Zr (which had bonds to 4 N)": [2.36, 2.21], "adsorbate N (which had bonds to 2 C and 1 Zr)": [-1.26, -1.18], "surface Ru": [-0.06, -0.03]}}, "dipole_of_the_free_adsorbate_debye": 0.03, "work_function_clean_and_covered_eV": [5.15, 3.23], "d_band_centre_of_the_clean_site_from_the_fermi_level_eV": {"Ru": -1.59}, "other_relaxed_structures": [{"binding": "Its Zr is bonded to 1 Ru of the surface; 3 of its N are each bonded to 1 Ru of the surface.", "closest_bonds": ["adsorbate Zr (which had bonds to 4 N) to surface Ru, 2.86 Å", "adsorbate N (which had bonds to 2 C and 1 Zr) to surface Ru, 2.23 Å"], "energy_from_the_same_zero_eV": -4.0}], "structure": {"about": "In Å, from the slab's nearest atom, with z along the outward normal.", "cell_ang": [[10.788, 0.0, 0.0], [-5.394, 9.343, 0.0], [0.0, 0.0, 30.0]], "adsorbate": ["Zr -2.67 3.11 2.54", "C 0.44 2.67 2.76", "N -0.80 2.03 2.34", "C -0.72 0.63 2.75", "H 0.64 2.51 3.82", "H 1.32 2.23 2.22", "H 0.44 3.74 2.55", "H 0.10 0.11 2.20", "H -1.64 0.09 2.54", "H -0.47 0.54 3.81", "C -3.87 6.04 2.76", "N -2.71 5.27 2.33", "C -1.53 5.95 2.86", "H -3.90 7.03 2.24", "H -4.81 5.53 2.53", "H -3.82 6.26 3.84", "H -0.61 5.42 2.61", "H -1.60 6.06 3.95", "H -1.43 6.97 2.42", "C -4.55 0.70 2.86", "N -4.55 2.06 2.33", "C -5.81 2.67 2.76", "H -3.62 0.17 2.60", "H -5.38 0.10 2.42", "H -4.67 0.70 3.95", "H -5.84 3.74 2.54", "H -6.68 2.20 2.25", "H -5.97 2.52 3.84", "C -3.69 3.70 5.29", "N -2.57 3.05 4.64", "C -1.68 2.52 5.65", "H -4.40 4.12 4.57", "H -4.26 3.01 5.93", "H -3.37 4.54 5.94", "H -0.83 2.02 5.19", "H -1.29 3.32 6.31", "H -2.19 1.79 6.30"], "nearest_atoms_of_the_slab": ["Ru 0.00 0.00 0.00", "Ru -4.15 2.29 0.16", "Ru -2.70 4.80 0.17", "Ru 1.36 2.35 0.00", "Ru -1.27 2.30 0.18", "Ru -4.06 7.04 0.00", "Ru -6.77 2.35 0.00", "Ru -1.34 7.05 0.00", "Ru -5.42 -0.01 0.00", "Ru -5.43 4.70 -0.01", "Ru 0.02 4.71 0.00", "Ru -2.71 -0.02 0.00", "Ru 2.70 0.01 0.00", "Ru -1.38 -2.33 0.00", "Ru -8.10 4.71 0.00", "Ru -4.04 -2.33 0.00"]}}, "as_the_other_functionals_relaxed_it": {"rev-vdW-DF2": {"lattice_longer_by_percent": 0.5, "bond_from_its_Zr_to_Ru_ang": 2.87}, "vdW-DF2": {"lattice_longer_by_percent": 3.6, "bond_from_its_Zr_to_Ru_ang": 3.02}}, "orbital_levels_from_the_vacuum_eV": {"about": "An empty level within 1.2 eV of the vacuum is left out.", "r²SCAN+rVV10": {"free_adsorbate": {"highest_filled": -4.71}}}, "runs_below": "They are those on the slab with its adsorbate, and any that ran out of memory. The references' had like inputs, and are left out with their warnings. The first steps were stopped after six on purpose, which the DFT code can call a failure.", "run_times": ["run in the DFT code that needed more memory, 2 runs: 66 to 827 s each on 8 vCPUs (AMD EPYC).", "relaxations with a learned potential, and not DFT (101 atoms): 38 s on one shared H100.", "search for poses with the learned potential PET-MAD-S 1.6.0 and D3 (101 atoms): 1,794 s on 16 vCPUs (AMD EPYC).", "r²SCAN+rVV10 first steps from several poses in the DFT code, 3 runs (101 atoms): 716 to 2,264 s each on 8 vCPUs (AMD EPYC, Intel Xeon).", "r²SCAN+rVV10 relaxation, 2 runs (101 atoms): 426 to 576 s each on 8 vCPUs (AMD EPYC).", "r²SCAN+rVV10 single point (101 atoms): 364 s on 16 vCPUs (AMD EPYC).", "r²SCAN+rVV10 single point (101 atoms): 542 s on 8 vCPUs (AMD EPYC).", "rev-vdW-DF2 relaxation (101 atoms): 372 s on 8 vCPUs (AMD EPYC).", "rev-vdW-DF2 single point (101 atoms): 149 s on 8 vCPUs (AMD EPYC).", "vdW-DF2 relaxation (101 atoms): 408 s on 8 vCPUs (AMD EPYC).", "vdW-DF2 single point (101 atoms): 73 s on 16 vCPUs (AMD EPYC)."]}